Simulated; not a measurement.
{"formula": "SrCaSi2P4", "space_group": "I-4", "property": "quasiparticle band gap", "method": {"name": "G₀W₀ from r²SCAN, without phonons or spin–orbit coupling, but for the values that name the coupling", "program": "dft", "known_error": "In our tests on 44 semiconductors without heavy atoms, none an oxide, G₀W₀ from r²SCAN missed the measured band gap by 0.15 eV on average, and was more often too wide."}, "notes": ["For the gap with spin–orbit coupling, each band edge is moved as the coupling moves it in r²SCAN.", "The DFT code gives the quasiparticle levels, and our own scripts extrapolate them in plane waves and k-points and interpolate them onto a denser mesh of k-points.", "Coordinates of k are in the reciprocal axes of the conventional cell."], "caution": "Some of these results are doubtful; see the notes after them.", "values": {"band_gap_eV": 2.31, "gap_type": "indirect", "valence_top_at": "Γ", "conduction_bottom_at": "near k = (0.33, 0.32, 0.66)", "least_direct_gap_eV": 2.41, "least_direct_gap_at": "Γ", "numerical_error_eV": 0.06, "quasiparticle_weight_at_valence_top": 0.76, "quasiparticle_weight_at_conduction_bottom": 0.78, "gap_between_the_same_states_in_r²SCAN_eV": 1.69, "gap_between_the_same_states_with_bare_exchange_eV": 7.3, "band_gap_with_spin_orbit_eV": 2.31, "least_direct_gap_with_spin_orbit_eV": 2.41}, "structure": {"cell": {"a": 6.72, "c": 7.911}, "sites": [["Sr", "2a", 0, 0, 0], ["Ca", "2c", 0, 0.5, 0.25], ["Si", "2b", 0, 0, 0.5], ["Si", "2d", 0, 0.5, 0.75], ["P", "8g", 0.1649, 0.2437, 0.6318]], "relaxed_in": "r²SCAN", "starting_structure": "a calculated one from the Open Quantum Materials Database"}, "ground_state": {"method": "r²SCAN", "program": "dft", "energy_above_hull_meV_per_atom": 32, "band_gap_eV": 1.65, "magnetic_order": "none"}, "notes_on_the_results": {"notes": ["Those differ slightly, which adds to the error of any difference between the runs, and can by itself fail a check.", "In r²SCAN the conduction-band bottom is at a point near k = (0.67, 0, 0), where G₀W₀'s band is too near its own bottom to tell which is lower.", "On 32 k-points, with the screening and the empty bands cut off at 100 eV, G₀W₀'s gap is an unconverged 2.22 eV. Extrapolating the mesh, from 16 and 32 points, changes that by +0.02 eV. Extrapolating the basis, by runs with harder PAW files and cutoffs of up to 260 eV on a coarser mesh, and by a remainder that is fitted to higher cutoffs in small cells, changes it by +0.07 eV. An edge lies between the mesh's points, where the correction is interpolated. The numerical error is about ±0.06 eV, mostly from the basis.", "Spin–orbit coupling changes r²SCAN's gap by under 0.02 eV."]}, "run_times": {"this_property": ["G₀W₀@r²SCAN quasiparticle energies with their ground state, 3 runs (8 atoms, 430 bands, 100 eV screening cutoff): from 10 s (4 k-points) to 41 s (32 k-points) on 4 vCPUs (Intel Xeon), summing to 70 s.", "G₀W₀@r²SCAN quasiparticle energies with their ground state, 3 runs (8 atoms, 4 k-points): from 52 s (460 bands, 105 eV screening cutoff) to 11 min (1,725 bands, 260 eV screening cutoff) on 4 vCPUs (Intel Xeon), summing to 14 min.", "r²SCAN single point with band energies, 2 runs (8 atoms, 4×4×4 k-mesh): 8 s (bands at 4 k-points) and 10 s (bands at 1 k-point) on 4 vCPUs (Intel Xeon).", "r²SCAN+SOC single point with band energies (8 atoms, 4×4×4 k-mesh, with a search for the band edges over many further k-points): 23 s on 16 vCPUs (Intel Xeon).", "Together these used 67 vCPU-minutes."]}}